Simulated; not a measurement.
{"material": "Pm-3m SrTiO₃(100), distorted by relaxation, on Pnma SrRuO₃(010)", "what": "A dielectric film's permittivity, and the inverse capacitance of its ideal interface, calculated in r²SCAN+rVV10", "check_against_measurements": "The interface capacitance from this method failed its check against measurements, so it is only an ideal, abrupt interface's and shouldn't be taken for a real device's. On six measured capacitors it did worse than guessing, being about 60 m²/F too low for two of amorphous Al₂O₃, for which sapphire stood in, and from 7 too low to 9 too high for the others. The permittivities were far better than guessing, but also missed the bars that were set beforehand: the static one through a few crystals with soft modes, and the electronic one narrowly.", "cell": {"method": "Both lattices are from r²SCAN+rVV10 in VASP, and the electrode is strained to fit the film. This is the pair's smallest fit, whose faces needn't be those that would grow. The learned potential PET-MAD, with D3's dispersion, relaxed 32 placings and chose the endings and how the two lie. The potential has no spin, so it held the electrode rigid, with stand-ins for any Fe or Co. r²SCAN+rVV10 in our DFT code then relaxed the stack to 0.01 eV/Å, within any symmetry that it nearly had, and with the electrode's last 3 Å held where that potential left it. In DFT the electrode started as a ferromagnet. It wasn't searched for unstable modes, and nothing tests whether the two would react.", "film": {"bulk_lattice_lengths_A": [3.902, 3.902, 3.902], "atoms": 60, "thickness_between_outer_atoms_A": 21.4, "plane_at_the_interface_before_relaxing": "2 Sr and 2 O"}, "electrode": {"bulk_lattice_lengths_A": [5.531, 7.848, 5.568], "atoms": 30, "thickness_between_outer_atoms_A": 10.0, "plane_at_the_interface_before_relaxing": "4 O and 2 Ru", "strain_in_the_plane": "−0.2% and −0.9%"}, "shortest_distance_across": "1.98 Å, from the electrode's Ru to the film's O"}, "warnings": ["Some of these results are doubtful; see the notes after them."], "definitions": "The permittivity is along the film's normal. For a film of thickness t, 1/C per area is t/(ε ε₀) plus this one interface's inverse capacitance, and a capacitor's other interface adds its own. t counts from where the film would begin if all its atoms had the density of its middle, and each Å by which that plane is moved into the film adds 11.29/ε m²/F. A negative value only means that the film acts thinner than t. The added oxide thickness is the same quantity in Å of SiO₂. The electrode's imperfect screening is included. A small part of that, the Fermi level's rise within its bands, was worked out from its levels outside the program. Here t counts from 1.01 Å above the electrode's highest atom. Our DFT code's own output counts t from the input's dielectric_boundary, midway between the two sides, and lacks that small part, so it prints another value.", "with_relaxed_ions": {"method": "r²SCAN+rVV10, on 5×5 k-points with 0.15 eV of Gaussian smearing. A charged sheet over the film draws in 3×10¹² electrons per cm², and the values come from a straight line through the potential's change in the film. The ions relax in its field, at 0 K, with the film free along its normal and in shear but clamped in its plane. Constant forces cancel those that the first relaxation left.", "program": "Our DFT code (PAW, 500 eV)", "known_error": "The permittivity was a median of 4% from measurements at room temperature, on 39 crystals, but four of the five measured above 30 came out 18 to 110% too high. The inverse capacitance failed its check, and in trials on about 40 stacks a thicker film, a tighter relaxation or an electrode's finer k-mesh moved it by up to 0.8 m²/F, but for one that then fell into another structure.", "warnings": ["Some of these results are doubtful; see the notes after them."], "why_null": "The film is too thin or uneven for one permittivity, which varies by 278% in its middle. The bulk crystal is unstable at 0 K in this functional, so the static permittivity depends on how the film has distorted.", "moment_of_the_cell_bohr_magnetons": 12.0, "errors_from_the_lines_bend_and_any_leak_alone": {"permittivity": 8000.0, "inverse_capacitance_m2_per_F": 0.1}, "static_permittivity": null, "inverse_interface_capacitance_m2_per_F": 1.7, "added_oxide_thickness_A": 0.6, "notes_on_the_results": {"warnings": ["The gate stack's results may be inaccurate because the permittivity varies by 278.1% near the middle of the film. Use a thicker film of one material.", "So high a permittivity rests on a soft mode, and is very sensitive to the lattice and the temperature."]}}, "with_frozen_ions": {"method": "r²SCAN+rVV10, on 5×5 k-points with 0.15 eV of Gaussian smearing. A charged sheet over the film draws in 3×10¹² electrons per cm², and the values come from a straight line through the potential's change in the film. The ions are frozen.", "program": "Our DFT code (PAW, 500 eV)", "known_error": "The permittivity was 5% too high on average, against 36 measured crystals. This inverse capacitance wasn't compared with measurements. A k-mesh twice as fine moved it by up to 0.3 m²/F on ten electrodes. VASP repeated it within 0.5 on five of the six stacks that had a value in both codes.", "moment_of_the_cell_bohr_magnetons": 12.0, "errors_from_the_lines_bend_and_any_leak_alone": {"permittivity": 0.05, "inverse_capacitance_m2_per_F": 0.2}, "electronic_permittivity": 5.64, "inverse_interface_capacitance_m2_per_F": -0.1, "added_oxide_thickness_A": 0.0}, "bulk_crystal": {"method": "The dielectric response of the film's bulk crystal in r²SCAN+rVV10, along the film's normal, at 0 K and in a fixed cell", "program": "our DFT code", "known_error": "Against measurements, the electronic value was 5% too high on average (41 crystals). The static one was a median of 5% off (43), but up to 60% too high where a mode is soft, and over three times too high in rutile.", "why_null": "The crystal has an unstable mode at 0 K, and so no static permittivity.", "pressure_at_this_lattice_GPa": -0.8, "static_permittivity": null, "electronic_permittivity": 5.65}, "structure": {"about": "As relaxed above. The first 60 atoms are the film's.", "cell_in_the_plane_A": [[3.902, 3.902], [-3.902, 3.902]], "symbols": "Ti O O Sr O Ti O O Sr O Ti O O Sr O Ti O O Sr O Ti O O Sr O Ti O O Sr O Ti O O Sr O Ti O O Sr O Ti O O Sr O Ti O O Sr O Ti O O Sr O Ti O O Sr O Sr Sr O O O O Ru Ru O O Sr Sr O O O O Ru Ru O O Sr Sr O O O O Ru Ru O O", "positions_A": "1.86 2.01 39.12; 0.02 1.91 39.26; -1.91 3.88 39.26; 3.85 3.94 37.39; -2.03 5.78 37.28; 1.88 2.03 35.31; 0.00 2.02 35.24; -2.02 3.90 35.24; -0.05 0.06 33.40; 2.04 2.05 33.38; 1.89 2.01 31.44; -0.01 1.97 31.53; -1.96 3.91 31.53; -0.05 0.04 29.50; 1.84 1.87 29.50; 1.91 1.99 27.55; -0.01 1.94 27.45; -1.93 3.92 27.45; -0.02 0.02 25.61; 2.03 2.07 25.61; 1.95 1.95 23.66; -0.02 2.00 23.76; -2.00 3.93 23.76; -3.90 3.90 21.73; 1.82 1.87 21.72; -1.94 5.85 19.78; -0.02 1.98 19.67; -1.98 3.93 19.67; -3.88 3.89 17.87; 2.04 2.11 17.84; 1.89 5.94 39.12; 0.03 5.86 39.15; 1.95 3.87 39.15; -0.04 3.95 37.39; -1.88 2.03 37.28; 1.87 5.92 35.31; 0.00 5.79 35.41; 2.02 3.90 35.41; -0.06 3.96 33.40; 1.85 5.77 33.38; 1.89 5.91 31.44; -0.01 5.87 31.34; 1.94 3.91 31.34; -0.04 3.95 29.50; 2.03 5.96 29.50; 1.91 5.89 27.55; -0.01 5.90 27.65; 1.91 3.92 27.65; -0.02 3.92 25.61; 1.84 5.78 25.61; 1.95 5.86 23.66; -0.02 5.85 23.56; 1.95 3.93 23.56; 0.00 3.90 21.73; -1.87 2.08 21.72; 1.95 5.85 19.78; -0.02 5.86 19.89; 1.94 3.92 19.89; 0.01 3.89 17.87; 1.79 5.76 17.84; 3.77 4.01 6.00; -0.10 4.03 6.00; -1.75 2.18 6.00; 1.72 1.75 6.00; 1.69 3.93 7.75; -0.03 6.11 7.75; 1.92 1.98 7.97; 1.92 5.88 7.97; -1.75 3.93 8.20; -0.03 1.75 8.20; -3.82 3.86 9.95; 0.04 3.82 9.95; 1.70 5.69 9.97; 2.11 2.20 9.97; -0.04 1.72 11.70; -1.72 3.94 11.70; 1.91 5.89 11.92; 1.92 1.99 11.92; -0.04 6.16 12.14; 1.64 3.94 12.14; 3.76 4.02 13.90; -0.12 4.04 13.90; -1.79 2.17 13.87; 1.73 1.79 13.87; 1.63 3.94 15.70; -0.04 6.17 15.70; 1.91 1.99 15.86; 1.91 5.90 15.86; -1.71 3.94 16.04; -0.04 1.71 16.04"}, "notes_on_the_results": {"warnings": ["In the film's middle, bonds have changed by 0.06 Å rms and the spacing by −0.3%. So it is no longer quite the named crystal."]}, "run_times": ["structure search with the learned potential PET-MAD and D3 (90 atoms): 146 s on 16 vCPUs (Intel Xeon).", "r²SCAN+rVV10 relaxation of the stack in our DFT code (90 atoms): 1,032 s on 16 vCPUs (AMD EPYC).", "r²SCAN+rVV10 gating of the stack with frozen ions in our DFT code (90 atoms): 639 s on 16 vCPUs (AMD EPYC).", "r²SCAN+rVV10 gating of the stack with relaxed ions in our DFT code (90 atoms): 4,548 s on 32 vCPUs (AMD EPYC).", "r²SCAN+rVV10 dielectric response of the bulk crystal in our DFT code (5 atoms): 20 s on 16 vCPUs (AMD EPYC)."]}